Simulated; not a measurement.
{"formula": "CaPdF4", "space_group": "I4/mcm", "property": "shifts of the vibrations at Γ with pressure", "method": {"name": "harmonic modes at Γ, from force constants by perturbation theory in r²SCAN, in cells with 2% less and more volume, with the shape and atoms relaxed", "program": "The DFT code, with our own scripts for the modes and their slopes", "known_error": "In our tests on 14 insulators without moments, half of 62 measured slopes, all under 10 cm⁻¹ per GPa, were met within 0.4, and nine in ten within 1.1."}, "notes": ["A Grüneisen parameter is −d ln ν/d ln V, and a slope is that times the frequency over the bulk modulus, both at zero pressure and 0 K.", "In our tests, two codes' Grüneisen parameters differed by up to 0.15 for lines above 170 cm⁻¹, and mostly by up to 0.4 for those from 90 to 150, and none under 90 was compared. For a line near 90 cm⁻¹ that pressure softens fast, they were −5.9 and −4.4.", "Polar modes are taken at their transverse frequencies.", "The remaining notes are on the crystal's structure and ground state.", "In our tests on compounds of Rh, Ir, Pd, Pt or Au with oxygen or a halogen, the gap in r²SCAN was typically 30 to 50% narrower than HSE06's, which may itself be too wide."], "caution": "The crystal's structure or ground state is in some doubt; see the notes after the results.", "values": {"highest_mode_slope_cm-1_per_GPa": 6.0, "highest_mode_gruneisen_parameter": 0.98, "least_gruneisen_parameter_of_modes_from_50_cm-1": -0.4, "modes": [{"frequency_cm-1": 109, "symmetry": "B1u", "allowed_in": "neither Raman nor infrared", "gruneisen_parameter": 2.0, "slope_cm-1_per_GPa": 2.6, "kinetic_energy_and_motion": "Pd 64%, F 36%; shifts PdF₄ groups"}, {"frequency_cm-1": 129, "symmetry": "Eu", "allowed_in": "infrared", "gruneisen_parameter": 1.4, "slope_cm-1_per_GPa": 2.1, "kinetic_energy_and_motion": "Pd 81%, F 19%; shifts PdF₄ groups"}, {"frequency_cm-1": 142, "symmetry": "Eg", "allowed_in": "Raman", "gruneisen_parameter": 0.2, "slope_cm-1_per_GPa": 0.3, "kinetic_energy_and_motion": "F 98%; turns PdF₄ groups"}, {"frequency_cm-1": 150, "symmetry": "A2g", "allowed_in": "neither Raman nor infrared", "gruneisen_parameter": -0.4, "slope_cm-1_per_GPa": -0.7, "kinetic_energy_and_motion": "Ca 78%, F 22%"}, {"frequency_cm-1": 178, "symmetry": "Eu", "allowed_in": "infrared", "gruneisen_parameter": 1.07, "slope_cm-1_per_GPa": 2.2, "kinetic_energy_and_motion": "Ca 59%, Pd 31%"}, {"frequency_cm-1": 188, "symmetry": "B1g", "allowed_in": "Raman", "gruneisen_parameter": 3.22, "slope_cm-1_per_GPa": 7.1, "kinetic_energy_and_motion": "F 100%; turns PdF₄ groups"}, {"frequency_cm-1": 220, "symmetry": "B2g", "allowed_in": "Raman", "gruneisen_parameter": 0.51, "slope_cm-1_per_GPa": 1.3, "kinetic_energy_and_motion": "F 100%; bends PdF₄ groups"}, {"frequency_cm-1": 224, "symmetry": "Eg", "allowed_in": "Raman", "gruneisen_parameter": 2.5, "slope_cm-1_per_GPa": 6.6, "kinetic_energy_and_motion": "F 93%; turns PdF₄ groups"}, {"frequency_cm-1": 227, "symmetry": "Eu", "allowed_in": "infrared", "gruneisen_parameter": 0.36, "slope_cm-1_per_GPa": 1.0, "kinetic_energy_and_motion": "F 90%; bends PdF₄ groups"}, {"frequency_cm-1": 231, "symmetry": "A2u", "allowed_in": "infrared", "gruneisen_parameter": 0.12, "slope_cm-1_per_GPa": 0.3, "kinetic_energy_and_motion": "F 90%; bends PdF₄ groups"}, {"frequency_cm-1": 236, "symmetry": "A1g", "allowed_in": "Raman", "gruneisen_parameter": 0.16, "slope_cm-1_per_GPa": 0.5, "kinetic_energy_and_motion": "F 100%; bends PdF₄ groups"}, {"frequency_cm-1": 237, "symmetry": "A2u", "allowed_in": "infrared", "gruneisen_parameter": 2.1, "slope_cm-1_per_GPa": 5.9, "kinetic_energy_and_motion": "Ca 80%"}, {"frequency_cm-1": 240, "symmetry": "B2u", "allowed_in": "neither Raman nor infrared", "gruneisen_parameter": 2.17, "slope_cm-1_per_GPa": 6.1, "kinetic_energy_and_motion": "F 100%; bends PdF₄ groups"}, {"frequency_cm-1": 252, "symmetry": "Eg", "allowed_in": "Raman", "gruneisen_parameter": 2.55, "slope_cm-1_per_GPa": 7.6, "kinetic_energy_and_motion": "Ca 91%"}, {"frequency_cm-1": 268, "symmetry": "A2g", "allowed_in": "neither Raman nor infrared", "gruneisen_parameter": 3.36, "slope_cm-1_per_GPa": 10.6, "kinetic_energy_and_motion": "F 78%, Ca 22%; turns PdF₄ groups"}, {"frequency_cm-1": 281, "symmetry": "B1u", "allowed_in": "neither Raman nor infrared", "gruneisen_parameter": 0.4, "slope_cm-1_per_GPa": 1.3, "kinetic_energy_and_motion": "F 91%; bends PdF₄ groups"}, {"frequency_cm-1": 310, "symmetry": "Eu", "allowed_in": "infrared", "gruneisen_parameter": 2.28, "slope_cm-1_per_GPa": 8.3, "kinetic_energy_and_motion": "F 74%, Ca 21%; bends PdF₄ groups"}, {"frequency_cm-1": 337, "symmetry": "A1u", "allowed_in": "neither Raman nor infrared", "gruneisen_parameter": 1.63, "slope_cm-1_per_GPa": 6.5, "kinetic_energy_and_motion": "F 100%; bends PdF₄ groups"}, {"frequency_cm-1": 446, "symmetry": "Eg", "allowed_in": "Raman", "gruneisen_parameter": 1.15, "slope_cm-1_per_GPa": 6.0, "kinetic_energy_and_motion": "F 100%; stretches Pd–F antisymmetrically"}, {"frequency_cm-1": 472, "symmetry": "A2u", "allowed_in": "infrared", "gruneisen_parameter": 1.05, "slope_cm-1_per_GPa": 5.8, "kinetic_energy_and_motion": "F 69%, Pd 31%; stretches Pd–F antisymmetrically"}, {"frequency_cm-1": 474, "symmetry": "B1u", "allowed_in": "neither Raman nor infrared", "gruneisen_parameter": 1.11, "slope_cm-1_per_GPa": 6.2, "kinetic_energy_and_motion": "F 73%, Pd 27%; stretches Pd–F antisymmetrically"}, {"frequency_cm-1": 475, "symmetry": "Eu", "allowed_in": "infrared", "gruneisen_parameter": 1.06, "slope_cm-1_per_GPa": 5.9, "kinetic_energy_and_motion": "F 73%, Pd 27%; stretches Pd–F antisymmetrically"}, {"frequency_cm-1": 515, "symmetry": "A1g", "allowed_in": "Raman", "gruneisen_parameter": 0.98, "slope_cm-1_per_GPa": 6.0, "kinetic_energy_and_motion": "F 100%; stretches Pd–F symmetrically"}, {"frequency_cm-1": 518, "symmetry": "B2g", "allowed_in": "Raman", "gruneisen_parameter": 0.98, "slope_cm-1_per_GPa": 6.0, "kinetic_energy_and_motion": "F 100%; stretches Pd–F symmetrically"}], "bulk_modulus_GPa": 85, "percent_change_of_axes_for_1_percent_of_volume": {"a": 0.4, "c": 0.19}}, "structure": {"cell": {"a": 5.529, "c": 10.53}, "sites": [["Ca", "4a", 0, 0, 0.25], ["Pd", "4d", 0, 0.5, 0], ["F", "16l", 0.1766, 0.6766, 0.136]], "relaxed_in": "r²SCAN", "starting_structure": "a calculated one from the Materials Project"}, "ground_state": {"method": "r²SCAN", "program": "dft", "energy_above_hull_meV_per_atom": 8, "magnetic_order": "none"}, "notes_on_the_results": {"notes": ["A separate calculation of its harmonic spectrum, by frozen waves, found no imaginary mode at its own wavevectors.", "The remaining notes are on the crystal's structure and ground state.", "Learned potentials relaxed some other structures of this formula and put them higher, and DFT didn't calculate them, so one may still be lower."]}, "run_times": {"this_property": ["r²SCAN relaxation in a fixed cell, 5 runs (12 atoms, 245 k-points): from 4 s (1 step) to 8 s (3 steps) on 16 vCPUs (AMD EPYC), summing to 30 s.", "r²SCAN DFPT Γ-point phonons with their ground state, 3 runs (12 atoms, 147 k-points): 19 to 25 s each on 16 vCPUs (AMD EPYC), summing to 63 s.", "Together these used 25 vCPU-minutes."]}}